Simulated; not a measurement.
{"formula": "KIn(TeO3)2", "space_group": "Pnma", "property": "relaxed structure and ground state", "method": {"name": "r²SCAN+D4", "program": "dft", "in_general": "The crystal is relaxed with density functional theory in a plane-wave PAW code, using r²SCAN+D4, with spin. That is r²SCAN, a meta-GGA functional, with the D4 correction for dispersion forces. DFT starts from a learned potential's guess (PET-MAD or PET-OMat) where that lies near the starting structure, and from the starting structure too where the guess goes far. A few collinear magnetic orders are tried wherever a moment survives, and the relaxation keeps the starting symmetry unless such an order lowers it. All this is at 0 K, for perfectly ordered crystals, without zero-point energy, spin–orbit coupling or a Hubbard U. D4 adds an attraction between pairs of atoms, whose strength goes by their elements, their numbers of neighbours and their estimated charges, and a term for triples. For many elements the pairs' strength can change abruptly with the number of neighbours, which put steps of up to 40 meV per atom in the energies of their measured crystals as we scaled the cells. Such steps turned up with Be, Na, Mg, K, Ca, Cr, Mn, Fe, Co, Ni, Rb, Sr, Tc, Ru, Pd, In, Sn, Cs, Ba, Eu, Re, Os, Tl and Pb, though seldom with some of them. Smaller ones, of up to about 7 meV per atom, also turned up with some of the other elements, most often Mo and W."}, "notes": ["The dispersion term of r²SCAN+D4 can change abruptly with an atom's number of neighbours. As we scaled measured crystals' cells, this put steps of up to 12 meV per atom in the energies of some with K, and of up to 8 meV per atom in the energies of some with In. We didn't check this crystal or its elements' references for such a step. One could make its cell and energy wrong."], "values": {"volume_Å3_per_atom": 15.88, "density_g_per_cm3": 5.28, "formation_energy_eV_per_atom": -1.529, "band_gap_eV": 3.26, "least_direct_gap_eV": 3.26, "magnetic_order": "none"}, "structure": {"cell": {"a": 13.271, "b": 5.849, "c": 8.185}, "sites": [["K", "4c", 0.1323, 0.25, 0.007], ["In", "4c", 0.4091, 0.25, 0.7861], ["Te", "4c", 0.1965, 0.25, 0.5116], ["Te", "4c", 0.4228, 0.25, 0.2157], ["O", "4c", 0.3369, 0.25, 0.5479], ["O", "4c", 0.4896, 0.25, 0.0134], ["O", "8d", 0.0081, 0.5073, 0.8105], ["O", "8d", 0.2005, 0.0055, 0.3642]], "relaxed_in": "r²SCAN+D4", "starting_structure": "a measured one from the Crystallography Open Database", "before_relaxation": {"space_group": "Pnma", "cell": {"a": 13.304, "b": 5.834, "c": 8.251}, "sites": [["K", "4c", 0.1306, 0.25, 0.005], ["In", "4c", 0.4074, 0.25, 0.7878], ["Te", "4c", 0.1974, 0.25, 0.5109], ["Te", "4c", 0.4248, 0.25, 0.214], ["O", "4c", 0.3361, 0.25, 0.5518], ["O", "4c", 0.4877, 0.25, 0.0118], ["O", "8d", 0.006, 0.5072, 0.8063], ["O", "8d", 0.2014, 0.0056, 0.3662]]}}, "measured": ["Measured at 298 K: a = 13.304 Å, b = 5.834 Å and c = 8.251 Å (Bae et al., Inorganic Chemistry, 2014; COD 4341255). The relaxed volume is 0.8% smaller. In the measured cell, the relaxed fractional coordinates put every atom within 0.05 Å of its measured place."], "notes_on_the_results": {"notes": ["Relaxed KIn(TeO₃)₂: space group Pnma, 40 atoms in the primitive cell, 15.88 Å³ per atom, 5.28 g/cm³", "Neighbours: K has 10 O (8 at 2.75 to 2.97 and 2 at 3.38 Å) [1 more O at 3.95 Å]. In has 6 O (3 at 2.15, 1 at 2.17 and 2 at 2.18 Å) [InO₆ octahedron, angles 86 to 94°]. Te1 and Te2 have 3 O at 1.86 to 1.89 Å [TeO₃ trigonal pyramid]. O1 and O3 have 1 Te at 1.86 to 1.89 Å, 1 In at 2.15 to 2.17 Å (Te–O–In 125 to 133°) and 2 K at 2.75 to 2.97 Å. O2 has 1 Te at 1.88 Å and 1 In at 2.15 Å (Te–O–In 122°). O4 has 1 Te at 1.87 Å, 1 In at 2.18 Å (Te–O–In 134°) and 2 K at 2.92 and 3.38 Å. The shortest K–Te distance is 3.59 Å and K–In 3.75 Å.", "Formation energy: −1.529 eV per atom, from bcc K (space group Im-3m), fcc In (space group Fm-3m, not its usual form), trigonal Te (space group P3_121) and O₂ molecules.", "Magnetism: no moments survive from a start with parallel spins.", "Band gap (r²SCAN+D4): 3.26 eV, direct, at Γ."]}, "run_times": {"this_calculation": ["The learned potential PET-MAD, first guess at the structure, which DFT may not use (40 atoms): 16 s on 4 vCPUs (AMD EPYC).", "r²SCAN+D4 single point, 2 runs (40 atoms): 10 s (18 k-points, spin-polarised) and 11 s (60 k-points) on 16 vCPUs (AMD EPYC).", "r²SCAN+D4 relaxation (40 atoms, 18 k-points, 7 steps): 12 s on 16 vCPUs (AMD EPYC).", "r²SCAN+D4 single point with band energies (40 atoms, 16 k-points, bands at 42 k-points): 20 s on 16 vCPUs (AMD EPYC).", "r²SCAN+D4 single point with band energies (40 atoms, 16 k-points, bands at 4 k-points): 23 s on 4 vCPUs (AMD EPYC).", "Together these used 17 vCPU-minutes."]}}